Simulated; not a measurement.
{"formula": "LaCo4Sn6", "space_group": "I-42m", "property": "Mössbauer parameters", "of": {"nucleus": "119Sn"}, "method": {"name": "r²SCAN", "program": "dft", "known_error": "In our tests its isomer shifts missed 27 measured ones by 0.12 mm/s on average, and its splittings were typically a quarter off, and too large for tin(II)."}, "notes": ["The parameters are for atoms at rest. Velocities are for the γ ray of 23.87 keV. The splitting has the sign of eQVzz, for the excited level's tabulated quadrupole moment Q of −132 mb (Stone, IAEA, INDC(NDS)-0833, 2021). A site's number counts its element's sites in the structure's order.", "The hyperfine field rests on the calculated magnetic order, leaves out its orbital and dipolar parts, and isn't given as a value. At Sb in Pd₂MnSb it was 15% too large (Phys. Rev. C 13, OSTI 7362589).", "The isomer shift is against CaSnO₃ or SnO₂, from the density at the nucleus by a straight line that is fitted to the measured shifts of 27 sites. How well it ranks similar crystals hasn't been tested.", "Spin–orbit coupling is left out, which can move the gradients at and beside Sn. In our tests it moved some heavy elements' by next to nothing, and Bi's in Bi₂Se₃ by over half.", "The gradients are those of the magnetic state, whose order, uneven filling of the orbitals or slight distortion can give a site a gradient or an asymmetry that the structure's symmetry forbids.", "The remaining notes are on the crystal's structure and ground state.", "r²SCAN puts the magnetic metals Cr, Fe and Co too low in energy beside many of their compounds, so one that has been made can seem unstable, most of all where that element is among its competing phases. r²SCAN puts grey tin, the reference for Sn, about 0.1 eV per atom too far below white tin, the metal (against the real difference in Mehl et al., arXiv:2010.07168). So a metal's formation energy can be about 0.1 eV too high for each Sn atom, as our fit to measured intermetallics also finds, with a wide scatter. That changes its energy above the hull only where elemental Sn is a competing phase.", "r²SCAN can give a metal moments that are too large, or that the real one lacks, and can choose the wrong order."], "structure": {"cell": {"a": 6.735, "c": 9.373}, "sites": [["La", "2a", 0, 0, 0], ["Co", "8i", 0.1665, 0.1665, 0.4205], ["Sn", "4c", 0, 0.5, 0], ["Sn", "8i", 0.1817, 0.1817, 0.7019]], "relaxed_in": "r²SCAN", "starting_structure": "a calculated one from the Alexandria database"}, "values": {"sites": {"Sn1": {"isomer_shift_mm_per_s": 1.8, "quadrupole_splitting_mm_per_s": -1.75, "Vzz_1e21_V_per_m2": 21.1, "asymmetry": 0.0, "Vzz_axis": "along c", "contact_hyperfine_field_T": null}, "Sn2": {"isomer_shift_mm_per_s": 1.94, "quadrupole_splitting_mm_per_s": 1.87, "Vzz_1e21_V_per_m2": -21.7, "asymmetry": 0.49, "Vzz_axis": "towards a neighbouring Co", "contact_hyperfine_field_T": null}}, "mean_isomer_shift_mm_per_s": 1.9}, "ground_state": {"method": "r²SCAN", "program": "dft", "energy_above_hull_meV_per_atom": 63, "magnetic_order": "ferromagnetic"}, "notes_on_the_results": {"notes": ["At Sn1 the calculation gives a contact hyperfine field of −7.6 T, counted as positive along the crystal's net spin moment.", "At Sn2 the calculation gives a contact hyperfine field of −1.0 T, counted as positive along the crystal's net spin moment.", "By Löwdin's projections, Sn1's valence shell holds 1.40 s and 2.76 p electrons, of which the p orbital along the axis of Vzz holds 0.77 electrons, and the two across it 0.99 each on average; Sn2's valence shell holds 1.45 s and 2.72 p electrons, of which the p orbital along the axis of Vzz holds 1.06 electrons, and the two across it 0.83 each on average. These counts move charge from anions to cations, so they compare only between sites with like neighbours, and to about 0.03 electron. In our tests such counts followed large changes of a gradient, but not always those of about 10%. In a few test crystals an s electron was worth about +3.6 mm/s of shift, and a p electron −0.4."]}, "run_times": {"this_property": ["r²SCAN single point with electric field gradients, 2 runs (11 atoms, spin-polarised): 42 s (432 k-points) and 80 s (10×10×10 k-mesh) on 16 vCPUs (AMD EPYC).", "r²SCAN single point (11 atoms, 8×8×8 k-mesh, spin-polarised): 55 s on 16 vCPUs (AMD EPYC).", "Together these used 47 vCPU-minutes."]}}